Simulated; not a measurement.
{"formula": "SrPd2GeSb", "space_group": "P4/nmm", "property": "Bader charges", "method": {"name": "r²SCAN, with Bader's analysis of the density", "program": "our DFT code", "known_error": "In our tests on over 100 crystals, our DFT code's and VASP's mean charges of an element differed by 0.01 e in the median, and by about 0.3 e at most, in perchlorates, where our DFT code's match a calculation with all the electrons."}, "notes": ["Sites are numbered by element in the order of the structure's list, and are given only where an element's atoms differ by 0.05 e or more.", "A Bader charge is not an oxidation state: in a salt it's usually smaller, and in an alloy it also counts how the atoms share the space.", "Our own script averages the atoms' charges, and gives any maximum of the density on a bond between two like atoms of a non-metal or metalloid to those atoms.", "Electrons between the atoms, as in an electride, count as an atom's unless the density has a maximum there.", "The values leave out spin–orbit coupling."], "structure": {"origin_choice": 2, "cell": {"a": 4.522, "c": 10.534}, "sites": [["Sr", "2c", 0.25, 0.25, 0.2593], ["Pd", "2a", 0.75, 0.25, 0], ["Pd", "2c", 0.25, 0.25, 0.6104], ["Ge", "2b", 0.75, 0.25, 0.5], ["Sb", "2c", 0.25, 0.25, 0.8634]], "relaxed_in": "r²SCAN", "starting_structure": "a calculated one from the Open Quantum Materials Database"}, "values": {"mean_charges_e": {"Sr": 1.42, "Pd": -0.66, "Ge": 0.0, "Sb": -0.11}, "charges_of_unlike_sites_e": {"Pd1": -0.53, "Pd2": -0.78}, "mean_basin_volumes_Å3": {"Sr": 18.8, "Pd": 21.8, "Ge": 19.5, "Sb": 25.9}}, "ground_state": {"method": "r²SCAN", "program": "our DFT code", "energy_above_hull_meV_per_atom": 2, "magnetic_order": "none"}, "run_times": {"this_property": ["Our DFT code, r²SCAN single point with Bader charges (10 atoms, 384 k-points): 35 s on 4 vCPUs (AMD EPYC)."]}}